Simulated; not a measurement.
{"formula": "NaNdP4O12", "space_group": "P2_1/c", "property": "relaxed structure and formation energy", "method": {"name": "r²SCAN", "program": "our DFT code", "known_error": "On compounds of trivalent lanthanides with 4f in the core in our tests, it missed measured volumes by 1.5% and five formation enthalpies by 0.1 eV per atom on average. Its competing phases and elements may have used any of our builds. Put on one zero, their energies agreed within 0.13 meV per atom in nine of ten, but about one magnetic run in fifty ended in another state."}, "notes": ["A learned potential took the relaxation's first steps, and DFT finished it. No distortion of lower symmetry was looked for, except any that an order of spins or orbitals brings, so the crystal may be unstable against one.", "The hull is built from a list of measured and predicted phases of these elements, in the same method. Most of those were relaxed by a learned potential and then loosely by DFT, which in a few left the potential's cell as it was.", "A label such as P1 counts that element's sites, in the structure's order.", "The formation energy is relative to bcc Na, double hcp Nd, black P (measured enthalpies usually start from red P or else from white P, which lies higher) and O₂ molecules.", "Our list of phases has no other structure of this formula, so none was compared.", "Nd is calculated as trivalent, with its 4f electrons held in the core, so their moment and levels are left out. Its PAW file is pslibrary's, regenerated with an added f projector that was set by agreement with VASP.", "Holding 4f in the core leaves false steps in formation energy from one lanthanide to the next. In our tests against measurement, and relative to La₂O₃, the sesquioxides in plain r²SCAN are bound too weakly by 0.4 eV for each Pr, 0.25 for Nd and 0.1 for Sm, and too strongly by up to 0.1 for Tb to Er and 0.2 for Tm. Gd's and Lu's, with 4f in the valence, are 0.15 and 0.2 too weak on that scale. The steps are smaller in alloys. The energy above the hull mostly cancels these steps. A frozen 4f shell overstates the lanthanides' contraction. In our r²SCAN tests against measured cells, insulators' volumes were typically 2% too large with Pr or Nd and 1 to 2% too small with Dy to Tm, against 0.5% too large with Y, La or Lu.", "The gap in r²SCAN is usually too narrow, but the 4f levels that are left out, above all Pr's and Tb's, can really lie inside a wide gap, and make the real one narrower still."], "values": {"formation_energy_eV_per_atom": -2.644, "energy_above_hull_meV_per_atom": 0, "band_gap_eV": 6.51, "gap_is_direct": true, "least_direct_gap_eV": 6.51, "density_g_per_cm3": 3.4, "volume_Å3_per_atom": 13.11, "magnetic_order_without_4f_moments": "none", "dimensions_of_bonding": 3, "is_polar": false, "nearest_neighbours_Å": {"P–O": 1.48, "Na–O": 2.37, "Nd–O": 2.4}, "neighbours": {"Na": "9 O at 2.37 to 3.18 Å [1 more O at 3.39 Å]", "Nd": "8 O at 2.40 to 2.51 Å", "P1, P2, P3 and P4": "4 O at 1.48 to 1.60 Å", "O1, O3, O7 and O10": "2 P at 1.58 to 1.60 Å (132 to 139° apart)", "O2, O4, O5, O8 and O9": "1 P at 1.49 to 1.50 Å, 1 Na at 2.37 to 2.56 Å and 1 Nd at 2.46 to 2.51 Å", "O6 and O11": "1 P at 1.48 to 1.49 Å, 1 Nd at 2.40 to 2.42 Å and 1 Na at 3.02 to 3.18 Å", "O12": "1 P at 1.49 Å, 1 Nd at 2.44 Å and 1 Na at 2.75 Å"}, "shortest_distances_of_other_pairs_Å": {"Na–P": 2.96, "Na–Nd": 3.61}, "lowest_mixture_of_other_formulas": [{"formula": "NdP3O9", "space_group": "C222_1", "share_of_atoms": 0.722, "formation_energy_eV_per_atom": -2.713, "structure_is_from": "the Materials Project"}, {"formula": "NaPO3", "space_group": "P-1", "share_of_atoms": 0.278, "formation_energy_eV_per_atom": -2.407, "structure_is_from": "the Materials Project"}], "energy_above_that_mixture_meV_per_atom": -17}, "measured": ["Measured at an unlisted temperature: a = 7.201 Å, b = 13.100 Å, c = 12.196 Å and β = 125.68° (Koizumi, Acta Crystallographica B 32, 2254, 1976; COD 2106937). The relaxed volume is 1.0% larger. In the measured cell, the relaxed fractional coordinates put every atom within 0.06 Å of its measured place.", "Measured: density 3.43 g/cm³ (monoclinic, from lattice constants).", "Measured: density 3.45 g/cm³.", "Measured: volume 12.98 Å³/atom (diffraction)."], "structure": {"cell": {"a": 7.22, "b": 13.135, "c": 12.243, "beta": 125.62}, "sites": [["Na", "4e", 0.0645, 0.2215, 0.0652], ["Nd", "4e", 0.4619, 0.2176, 0.9763], ["P", "4e", 0.006, 0.6005, 0.2579], ["P", "4e", 0.1167, 0.6147, 0.7351], ["P", "4e", 0.3393, 0.6283, 0.1944], ["P", "4e", 0.4249, 0.0895, 0.6966], ["O", "4e", 0.0755, 0.5137, 0.7888], ["O", "4e", 0.0891, 0.1455, 0.8988], ["O", "4e", 0.0955, 0.6238, 0.1687], ["O", "4e", 0.19, 0.6071, 0.4051], ["O", "4e", 0.2001, 0.1651, 0.2928], ["O", "4e", 0.2144, 0.6895, 0.8466], ["O", "4e", 0.3033, 0.5801, 0.7116], ["O", "4e", 0.3182, 0.7108, 0.1041], ["O", "4e", 0.3406, 0.1609, 0.5821], ["O", "4e", 0.348, 0.5224, 0.1328], ["O", "4e", 0.3554, 0.1091, 0.7879], ["O", "4e", 0.4769, 0.1331, 0.159]], "relaxed_in": "r²SCAN", "before_relaxation": {"source": "a measured one from the Crystallography Open Database", "space_group": "P2_1/c", "cell": {"a": 7.201, "b": 13.1, "c": 12.196, "beta": 125.68}, "sites": [["Na", "4e", 0.0663, 0.2213, 0.0662], ["Nd", "4e", 0.463, 0.2174, 0.9762], ["P", "4e", 0.0052, 0.5999, 0.2561], ["P", "4e", 0.1163, 0.6145, 0.736], ["P", "4e", 0.3395, 0.6278, 0.1943], ["P", "4e", 0.4268, 0.0896, 0.6963], ["O", "4e", 0.0774, 0.514, 0.7908], ["O", "4e", 0.0913, 0.1418, 0.8984], ["O", "4e", 0.0956, 0.6231, 0.1674], ["O", "4e", 0.1892, 0.6063, 0.4035], ["O", "4e", 0.2002, 0.165, 0.2945], ["O", "4e", 0.2142, 0.6896, 0.847], ["O", "4e", 0.3012, 0.5806, 0.7119], ["O", "4e", 0.3204, 0.7103, 0.1049], ["O", "4e", 0.3434, 0.1607, 0.582], ["O", "4e", 0.3493, 0.5218, 0.1327], ["O", "4e", 0.3581, 0.1102, 0.788], ["O", "4e", 0.4775, 0.1329, 0.1583]]}}, "notes_on_the_results": {"notes": ["Through its 9 O, Na shares faces with 2 Nd, edges with 1 Nd and 3 P, and corners with 4 P. Through its 8 O, Nd shares faces with 2 Na, an edge with 1 Na, and corners with 8 P. Through their 4 O, P1 and P3 each share an edge with 1 Na, and corners with 1 Na, 2 Nd and 2 P (P–O–P 132 to 139°). Through its 4 O, P2 shares corners with 2 Na, 2 Nd and 2 P (P–O–P 132 to 139°). Through its 4 O, P4 shares an edge with 1 Na, and corners with 2 Nd and 2 P (P–O–P 132°).", "The relaxed crystal is itself among the listed phases, one from the Materials Project, and the Materials Project or the COD lists a sample in its space group.", "No moments survive from a start with parallel spins.", "The band gap is direct, at Γ. The valence bands are as high at a point near k = (0.3, 0, −0.32), to within 0.01 eV. Here k is in the reciprocal axes of the conventional cell."]}, "run_times": {"relaxation_and_ground_state": ["The learned potential PET-OMat, first guess at the structure, which DFT may not use (72 atoms): 19 s on 4 vCPUs (AMD EPYC).", "Our DFT code, r²SCAN single point, 2 runs (72 atoms): 24 s (12 k-points, spin-polarised) and 29 s (40 k-points) on 16 vCPUs (AMD EPYC).", "Our DFT code, r²SCAN relaxation (72 atoms, 12 k-points, 8 steps): 32 s on 16 vCPUs (AMD EPYC).", "Our DFT code, r²SCAN single point with band energies, 2 runs (72 atoms, 12 k-points): 30 s (bands at 22 k-points) and 47 s (bands at 56 k-points) on 16 vCPUs (AMD EPYC).", "Together these used 44 vCPU-minutes."]}}